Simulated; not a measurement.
{"formula": "AgAlSe2", "space_group": "P3m1", "property": "surface energy and band edges", "of": {"face": "(1 1 -2 1)", "terminations": ["half a plane of Se, with Al at 0.38 Å beneath it as cut", "half a plane of Se, with Ag at 0.45 Å beneath it as cut"]}, "method": {"name": "r²SCAN on a slab", "program": "dft"}, "notes": ["The cut leaves half of one plane on each side, and a face that ends in a whole plane can have very different values.", "The cut breaks 9.5 Al–Se (2.52 to 2.62 Å) and 5.3 Ag–Se (2.79 Å) bonds per nm², for the two new faces together.", "The slab's two sides differ, so its energy and stress are their means, and any pair of numbers is in the order of the terminations.", "The slab is bare and stoichiometric. A learned potential (PET-OMat) chose its cut.", "The remaining notes are on the crystal's structure and ground state.", "r²SCAN puts Cu's and Ag's filled d levels too high, so such a compound's gap is typically 0.6 to 1.1 eV too narrow, and can close."], "caution": "Some of these results are doubtful; see the notes after them.", "values": {"mean_surface_energy_J_per_m2": null, "ionisation_energy_eV": null, "electron_affinity_eV": null}, "structure": {"cell": {"a": 3.724, "c": 7.131}, "sites": [["Ag", "1a", 0, 0, 0], ["Al", "1b", "1/3", "2/3", 0.4596], ["Se", "1a", 0, 0, 0.6438], ["Se", "1c", "2/3", "1/3", 0.2499]], "relaxed_in": "r²SCAN", "starting_structure": "a calculated one from the Alexandria database", "slab": {"atoms": 80, "thickness_A": 18.0, "surface_cell": {"a": 8.05, "b": 12.16, "gamma": 76.3}}}, "ground_state": {"method": "r²SCAN", "program": "dft", "energy_above_hull_meV_per_atom": 96, "magnetic_order": "none"}, "notes_on_the_results": {"notes": ["As cut, the slab has an electric field inside, from a polar cut or from charge that passes between its sides, and it wasn't relaxed. Another termination of this face needn't have one. Such a field tilts a slab's levels, and makes its energy depend on its thickness. So its figures are unreliable, and none is given as a value.", "The remaining notes are on the crystal's structure and ground state.", "The crystal lies 96 meV per atom above another structure of this formula, a measured one (COD 1509160) in space group I-42d."], "on_the_method": {"known_error": "None applies, since it gives no value."}}, "run_times": {"this_property": ["The learned potential PET-OMat, first guess at the structure, which DFT may not use (4 atoms): 8 s on 4 vCPUs (AMD EPYC).", "The learned potential PET-OMat, screening and relaxations of candidate slabs, 4 runs (at most 128 atoms): from 52 s (1 face) to 2.9 min (12 faces) on 16 vCPUs (Intel Xeon), summing to 5.6 min.", "r²SCAN single point, 15 runs: from 15 s (40 atoms, 12 k-points, cell with vacuum) to 4.9 min (80 atoms, 35 k-points, cell with vacuum) on 16 vCPUs, summing to 23 min.", "r²SCAN single point, 12 runs: from 12 s (4 atoms, 162 k-points) to 1.8 min (4 atoms, 2,268 k-points) on 4 vCPUs, summing to 7.6 min.", "r²SCAN relaxation in a fixed cell, 4 runs (cell with vacuum): from 33 s (40 atoms, 9 k-points, 8 steps) to 1.9 min (56 atoms, 12 k-points, 7 steps) on 16 vCPUs, summing to 4.0 min.", "r²SCAN single point with band energies, 2 runs (cell with vacuum): 1.8 min (40 atoms, 12 k-points, bands at 20 k-points) and 2.1 min (56 atoms, 16 k-points, bands at 21 k-points) on 16 vCPUs.", "r²SCAN single point with band energies, 2 runs (4 atoms, bands at 1 k-point): 6 s (108 k-points) and 7 s (196 k-points) on 4 vCPUs (Intel Xeon).", "HSE06 single point with band energies (4 atoms, 196 k-points, bands at 4 k-points): 20 s on 16 vCPUs (Intel Xeon).", "HSE06 single point (40 atoms, 10 k-points, cell with vacuum): 7.1 min on 16 vCPUs (Intel Xeon).", "Together these used 12 vCPU-hours.", "These runs were for 6 cuts of its faces together."]}}